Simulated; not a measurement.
{"formula": "EuInF6", "space_group": "Fm-3m", "property": "effective masses", "method": {"name": "r²SCAN without spin–orbit coupling or phonons, as the bare bands' conductivity masses, averaged over each edge's carriers at 300 K", "program": "The DFT code and BoltzTraP2 26.3.1"}, "notes": ["The distance to the next band is the least at one k-point, among the states within 0.1 eV of the edge.", "The masses are averaged over magnetic domains.", "A density-of-states mass is that of one band with both spins which would hold as many carriers.", "Spin–orbit coupling on its heavy atoms can change the masses markedly.", "The moments are held in their order, which a real crystal may have lost at 300 K. Another order, even of nearly the same energy, can halve or double a heavy mass.", "The remaining notes are on the crystal's structure and ground state.", "r²SCAN puts Eu's filled 4f levels too high, which narrows the gap of a compound of divalent Eu or closes it, and its volume can be 5% too small. It also binds trivalent Eu too weakly, by about 0.6 eV for each Eu atom beyond its usual error, in our test against measurement.", "Beside the open 4f shell of trivalent Ce, Eu or Yb, the gap in r²SCAN usually opens at the 4f levels, and was 4 to 8 times too narrow in our tests on five oxides.", "r²SCAN can choose the wrong magnetic order, or give one to a crystal that really has none."], "caution": "Some of these results are doubtful; see the notes after them.", "structure": {"cell": {"a": 8.604}, "sites": [["Eu", "4a", 0, 0, 0], ["In", "4b", 0.5, 0.5, 0.5], ["F", "24e", 0.2589, 0, 0]], "relaxed_in": "r²SCAN", "starting_structure": "a calculated one from the Alexandria database"}, "values": {"electron_mass_mₑ": 12, "electron_density_of_states_mass_mₑ": 6.0, "effective_density_of_conduction_states_at_300_K_per_cm3": 3.7e+20, "conduction_bottom_at": "L", "distance_to_the_next_conduction_band_of_its_spin_eV": 4.41, "distance_to_the_conduction_bottom_of_the_other_spin_eV": 3.72, "hole_mass_mₑ": 15, "hole_density_of_states_mass_mₑ": 15, "effective_density_of_valence_states_at_300_K_per_cm3": 1.4e+21, "valence_top_at": "L", "distance_to_the_next_valence_band_of_its_spin_eV": 0.0, "distance_to_the_valence_top_of_the_other_spin_eV": 1.67}, "ground_state": {"method": "r²SCAN", "program": "dft", "energy_above_hull_meV_per_atom": 68, "magnetic_order": "ferromagnetic", "kind_of_order_is_decided_in_this_method": false}, "notes_on_the_results": {"notes": ["The gap of these bands, 0.84 eV, is well under HSE06's, 5.07, so their edges may be other states than the real ones, or have other shapes.", "The remaining notes are on the crystal's structure and ground state.", "Its Eu has a moment of about 6 μB, which marks it as trivalent, or nearly so. The real trivalent ion has no moment in its ground state, since its orbital moment, which is left out here, cancels its spin. r²SCAN also puts its one empty majority-spin 4f level at or just above the Fermi level, which closes any real gap or makes it far too narrow.", "The magnetic order is undecided, since the lowest states are too close to rank with confidence.", "The gap depends on the order: in r²SCAN and on the same k-points, another state, with opposed spins and no net moment, has a gap that is 0.07 eV wider.", "A distortion to a lower symmetry strains the crystal by up to 1.6% and shifts atoms by up to 0.02 Å, which is averaged out in the structure that is given."], "on_the_method": {"known_error": "We have no test on magnets or on bands as narrow as its electrons' and holes', whose masses depend strongly on the functional, and whose real carriers often hop as small polarons."}}, "run_times": {"this_property": ["r²SCAN single point with band energies (8 atoms, 6×6×6 k-mesh, bands at 44 k-points, spin-polarised): 17 s on 4 vCPUs (Intel Xeon).", "r²SCAN single point with band energies, 3 runs (8 atoms, 6×6×6 k-mesh, spin-polarised): from 8 s (bands at 147 k-points) to 17 s (bands at 320 k-points) on 16 vCPUs (Intel Xeon), summing to 39 s.", "BoltzTraP2, band interpolation and Boltzmann transport (8 atoms, 4 bands, 155 irreducible k-points): 6 s on 4 vCPUs (AMD EPYC).", "Together these used 12 vCPU-minutes."]}}